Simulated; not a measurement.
{"formula": "YAu2(SO4)4", "space_group": "C2/m", "property": "refractive index and optical absorption", "method": {"name": "r²SCAN by independent particles, moved to HSE06's gap, without excitons, local fields, phonons or spin–orbit coupling", "program": "dft", "known_error": "We have no test on magnets, and in our tests on 54 other crystals with direct gaps over 1.2 eV, it missed the refractive index measured below the gap by 3% on average."}, "notes": ["The onsets share the error of HSE06's gap. We have no test on such magnets, and in our tests on 44 magnetic insulators of 3d metals HSE06 missed the measured gap by 0.7 eV on average.", "Coordinates of k are in the reciprocal axes of the conventional cell.", "The remaining notes are on the crystal's structure and ground state.", "r²SCAN can choose the wrong magnetic order, or give one to a crystal that really has none."], "caution": "Some of these results are doubtful; see the notes after them.", "values": {"refractive_index_at_long_wavelengths": 1.83, "electronic_permittivity": 3.33, "refractive_index_at_589_nm": 1.97, "refractive_index_at_589_nm_by_polarisation": {"at 12° from a": 1.71, "at 30° from c": 2.04, "along b": 2.15}, "birefringence_at_long_wavelengths": 0.214, "birefringence_at_589_nm": 0.443, "abbe_number": null, "onset_of_direct_absorption_at_1_per_μm_eV": 2.1, "onset_above_band_gap_eV": 0.12, "onset_of_direct_absorption_at_10_per_μm_eV": 4.01, "direct_absorption_at_589_nm_per_μm": 1.3, "efficiency_of_an_ideal_solar_cell_0.5_μm_thick_by_direct_absorption_percent": 4.2}, "structure": {"cell": {"a": 8.845, "b": 8.86, "c": 8.578, "beta": 108.41}, "sites": [["Y", "2a", 0, 0, 0], ["Au", "2c", 0, 0, 0.5], ["Au", "2d", 0, 0.5, 0.5], ["S", "8j", 0.1724, 0.2509, 0.7435], ["O", "8j", 0.0238, 0.3496, 0.6801], ["O", "8j", 0.1409, 0.1581, 0.8699], ["O", "8j", 0.1873, 0.1582, 0.605], ["O", "8j", 0.1863, 0.1548, 0.1968]], "relaxed_in": "r²SCAN", "starting_structure": "a guess, made by putting other elements into another crystal's structure, and relaxing or resizing it with learned potentials"}, "ground_state": {"method": "r²SCAN", "program": "dft", "energy_above_hull_meV_per_atom": 16, "magnetic_order": "ferromagnetic", "kind_of_order_is_decided_in_this_method": false}, "notes_on_the_results": {"notes": ["Every transition is moved up by 1.21 eV, which makes the least direct gap 2.08 eV, as in HSE06. The band gap in HSE06 is 1.98 eV, and without phonons nothing is absorbed between the two.", "The transition across r²SCAN's least direct gap, at the zone-boundary point k = (0.5, 0.5, −0.5), is weak: its Kane energy 2|p|²/m is 0.02 eV, as a mean over polarisations. The first transition at that point whose mean Kane energy is 1 eV or more lies 2.12 eV higher.", "Some polarisation reaches 1 per μm at 2.08 eV, but from 2.25 to 3.56 eV none does, and only at 3.92 eV do they all. The first polarisation lies along b and the last at 22° from a, 90° apart. In between, the strongest absorption falls back to 0.00 per μm, at 2.40 eV.", "Up to 9 eV, the mean ε₂, smoothed, has peaks of 4.5 at 4.3 eV, 1.6 at 5.9 eV and 1.5 at 7.4 eV.", "Light of 589 nm lies above the direct gap, so the index there is the real part of a complex one, which we haven't tested and which can change fast with the wavelength. The mean index rises by 0.0133 from 656 to 486 nm, for an Abbe number of 73.4, which doesn't count, since the crystal absorbs at or near those wavelengths.", "Sunlight (AM1.5G) offers 15.0 mA/cm² above the band gap of 1.98 eV, of which a film 500 nm thick on a mirror, with no reflection at its front, absorbs 2.8 by direct transitions. With only the radiative loss of a perfect absorber with that gap, a film's efficiency would be 4.2%. That is as uncertain as the absorption near the edge.", "The shift exceeds the gap that it corrects, so the strength of the absorption near the edge is uncertain. Where that absorption is strong, the index is uncertain too, even at long wavelengths. In a magnet one shift for all transitions is crude, and those within an ion's own shell, which colour many such crystals, are missing. Local fields, which are strong in a molecule or a molecular ion, would lower the index most along its bonds, and can halve the birefringence. If p, d or f levels of Au form a band edge, spin–orbit coupling mixes them, which can brighten a weak or forbidden transition, though not one that parity forbids, and can shrink the spread between polarisations.", "A weaker band lies below the main absorption, and the onset at 1 per μm may be either's.", "The remaining notes are on the crystal's structure and ground state.", "The magnetic order is undecided, since the lowest states are too close to rank with confidence.", "The gap depends on the order: in r²SCAN and on the same k-points, another state, with opposed spins and no net moment, has a gap that is 0.08 eV wider.", "Without a U, the gap in r²SCAN of a compound with moments on an open d shell can be several times too narrow."]}, "run_times": {"this_property": ["HSE06 single point with band energies (23 atoms, 30 k-points, bands at 6 k-points, spin-polarised): 80 s on 16 vCPUs (AMD EPYC).", "r²SCAN single point with independent-particle optics, 2 runs (23 atoms, 144 k-points, spin-polarised): 47 s (1 k-point for the optics, 35 empty bands) and 8.8 min (74 empty bands) on 16 vCPUs (AMD EPYC).", "Together these used 2.9 vCPU-hours."]}}